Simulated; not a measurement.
{"formula": "NiTi2Te4", "space_group": "C2/m", "property": "electric field gradients and quadrupole couplings", "method": {"name": "r²SCAN", "program": "our DFT code", "known_error": "In our tests on 74 crystals, none a known magnet or with a U, 83 quadrupole couplings lay typically 10% from the measured ones, but small ones can be far off, and in four salts with nearly degenerate d orbitals Fe's Mössbauer splittings were mostly 1.6 to 3 times too large."}, "notes": ["The gradients are for atoms at rest. Vzz is the tensor's principal value of largest size. A coupling is the size of eQVzz/h, for the isotope's tabulated quadrupole moment Q (Stone, IAEA, INDC(NDS)-0833, 2021). A site's number counts its element's sites in the structure's order.", "Spin–orbit coupling is left out, which can move the gradients at and beside Te. In our tests it moved some heavy elements' by next to nothing, and Bi's in Bi₂Se₃ by over half.", "The gradient at Ni is less sure than the known error says. In our repeats of gradients over 0.3 × 10²¹ V/m² that passed our other checks, our DFT code's and VASP's sizes differed by over a quarter at 17 of 48 sites of Ni and 12 of 44 of Ir, against 4% of all others.", "The gradients are those of the magnetic state, whose order, uneven filling of the orbitals or slight distortion can give a site a gradient or an asymmetry that the structure's symmetry forbids. Where it makes a site's atoms differ, the largest is given. An NQR line leaves out the hyperfine field of that order, which would split it.", "The remaining notes are on the crystal's structure and ground state.", "r²SCAN can give a metal moments that are too large, or that the real one lacks, and can choose the wrong order."], "caution": "Some of these results are doubtful; see the notes after them.", "structure": {"cell": {"a": 14.19, "b": 3.869, "c": 6.71, "beta": 117.49}, "sites": [["Ni", "2a", 0, 0, 0], ["Ti", "4i", 0.2511, 0, 0.2672], ["Te", "4i", 0.1138, 0, 0.4503], ["Te", "4i", 0.378, 0, 0.0424]], "relaxed_in": "r²SCAN", "starting_structure": "a calculated one from the Alexandria database"}, "values": {"sites": {"Ni": {"Vzz_1e21_V_per_m2": -2.87, "asymmetry": 0.34, "isotope": "61Ni", "quadrupole_coupling_size_MHz": 11.2, "highest_NQR_line_MHz": 5.73}, "Ti": {"Vzz_1e21_V_per_m2": -1.58, "asymmetry": 0.57, "Vzz_axis": "at 54° to its shortest bond (to Te)", "isotope": "49Ti", "quadrupole_coupling_size_MHz": 9.46, "highest_NQR_line_MHz": 1.96}, "Te1": {"Vzz_1e21_V_per_m2": 10.8, "asymmetry": 0.17}, "Te2": {"Vzz_1e21_V_per_m2": -11.4, "asymmetry": 0.03}}}, "ground_state": {"method": "r²SCAN", "program": "our DFT code", "energy_above_hull_meV_per_atom": 92, "magnetic_order": "ferrimagnetic"}, "notes_on_the_results": {"notes": ["At Ni, Te1 and Te2, a coarser mesh of k-points may change the gradient by up to a quarter, or by 0.04 × 10²¹ V/m² where it is small."]}, "run_times": {"this_property": ["Our DFT code, r²SCAN single point with electric field gradients, 2 runs (7 atoms, spin-polarised): 78 s (1,296 k-points) and 2.6 min (2,592 k-points) on 16 vCPUs (AMD EPYC)."]}}